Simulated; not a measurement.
{"formula": "LuNbO4", "space_group": "I4_1/a", "property": "point defect", "of": {"defect": "Lu on Nb's site"}, "method": {"name": "r²SCAN supercell at one k-point, searched from several starting structures in PBEsol, relaxed in VASP, given its energies by single points in our DFT code, corrected for its size, and set against HSE06's band edges", "program": "VASP 6.6.1 for the supercells' structures, with our DFT code for their energies, our DFT code for the band edges and the permittivity, and pydefect 0.10.1 for the correction", "known_error": "This sort of defect wasn't checked systematically, but donors' levels deeper than 0.1 eV were 0.4 eV from measured ones on average, and anion vacancies' 0.6 eV; formation energies were 0.5 eV off for Schottky and Frenkel pairs, nearly all in halides, and a like calculation of neutral oxygen vacancies was 0.8 eV off. All those tests but the oxygen vacancies' had VASP's energies for the supercells, and not our DFT code's. The cells weren't relaxed again in our DFT code, which would usually change the energies only slightly. A capture's relaxation and emission peak are more sensitive to that."}, "notes": ["Charges from +2 to −2 were calculated, in a supercell of 60 atoms whose images lie 9.8 Å apart. There, at one mean-value k-point, away from Γ, VASP relaxed 15 defect structures with PBEsol, and then, with r²SCAN, the best at each charge that the defect held. A relaxation stops, often at its first step in the second functional, once it is predicted to gain under 4 meV more in the first or 8 meV in the second, and that gain is counted. One that runs out of steps may have up to 50 meV left. The size correction (after Kumagai and Oba) uses a static permittivity of 15 to 23 by axis.", "Only the nearest neighbours are listed, so longer bonds may be left out. In such a compound of Nb, HSE06's gap may be too wide as well as too narrow, and the levels' depths err with it. The edges' error also passes into the formation energies of charged states, and of those with a shallow or localised carrier.", "The remaining notes are on the crystal's structure and ground state.", "In a wide-gap oxide of Ti, V, Nb, Ta, Mo or W, the gap in r²SCAN is typically 0 to 15% below the measured edge of absorption, by our tests."], "caution": "Some of these results are doubtful; see the notes after them.", "structure": {"origin_choice": 2, "cell": {"a": 5.134, "c": 10.816}, "sites": [["Lu", "4a", 0, 0.25, 0.125], ["Nb", "4b", 0, 0.25, 0.625], ["O", "16f", 0.1828, 0.0024, 0.2845]], "relaxed_in": "r²SCAN", "starting_structure": "a guess, made by putting other elements into another crystal's structure, and relaxing or resizing it with learned potentials"}, "values": {"host_band_gap_eV": 5.35, "stable_charges": null, "transition_levels": [{"charges": "+1/-1", "above_valence_band_eV": null, "below_conduction_band_eV": null}, {"charges": "-1/-2", "above_valence_band_eV": null, "below_conduction_band_eV": null}], "formation_energy_with_fermi_level_at_valence_band_top_eV": {"+1": 2.55, "0": null, "-1": 4.67, "-2": 5.79}, "formation_energy_with_fermi_level_in_mid_gap_eV": 0.44, "growth_for_these_energies": {"favours_the_defect": "most", "chemical_potentials_from_elements_at_0_K_eV": {"Lu": -8.0, "Nb": -8.14}, "in_equilibrium_with": ["O₂ gas at 1000 K and 1 bar", "solid Lu₂O₃ from the Materials Project"]}, "opposite_growth": {"chemical_potentials_from_elements_at_0_K_eV": {"Lu": -4.52, "Nb": -0.73}, "in_equilibrium_with": ["solid NbO₂ from the Materials Project"], "adds_to_formation_energy_eV": 3.93}, "unpaired_electrons": {"+1": 1, "-1": 1, "-2": 0}, "capture_of_a_carrier": {"charge_before": -1, "captures": "electron", "zero_phonon_line_eV": 4.22, "relaxation_energy_eV": 1.24, "mean_phonon_energy_meV": 53, "huang_rhys_factor": 23.6, "classical_barrier_to_nonradiative_capture_eV": 1.8, "emission_peak_if_radiative_eV": 2.98, "emission_width_at_300_K_eV": 0.69}}, "ground_state": {"method": "r²SCAN", "program": "our DFT code", "energy_above_hull_meV_per_atom": 0, "magnetic_order": "none"}, "notes_on_the_results": {"notes": ["Aligned by the mean electrostatic potential, HSE06's valence-band top lies 0.72 eV below r²SCAN's, and its conduction-band bottom 0.46 eV above r²SCAN's, whose gap is 4.16 eV with the supercell's settings. Unless it is said below, a deep level stays put while those edges move, so its depth changes by that edge's shift.", "The formation energies and levels are from single points in our DFT code with r²SCAN, at the same k-point, on the structures that VASP relaxed: the perfect cell's and the defect's at charges of +2, +1, 0, −1 and −2. The elements' energies are our DFT code's too, as the chemical potentials are. The structures, the spins, the orbitals that decide which states count and the relaxation that follows a capture are VASP's. So are r²SCAN's own gap and band edges above, and the energy by which the perfect crystal traps a carrier, which therefore compares only roughly with the energies here.", "At a charge of −2, it has 4 O at 2.11 Å, where Nb had 4 O at 1.88 Å. At a charge of −1, with one unpaired electron and 76% of the atoms' spin on two O, it has 5 O at 2.10 to 2.55 Å, where Nb had 5 O at 1.88 to 2.70 Å. At a charge of +1, with one unpaired electron and 77% of the atoms' spin on two O, it has 6 O at 2.10 to 2.43 Å, where Nb had 4 O at 1.88 Å, and lies 0.3 Å off the site, and one O atom has moved 1.1 Å off its site, and two O have formed a bond of 1.49 Å.", "At a charge of −1 the defect can capture an electron from the conduction-band bottom, which frees 4.22 eV. The atoms then move, by 3.8 amu^½ Å in mass-weighted distance, and give 1.24 eV to phonons, so the emission peaks at 2.98 eV. Of that relaxation, 0.38 eV is the correction for the cell's size, mostly for the ions' polarisation beyond it. The motion and its forces are only those within the cell. By the forces that set off that motion, the phonons' mean energy is 53 meV, and so the Huang–Rhys factor is 24. That makes the band 0.60 eV wide at half its height in the cold, and 0.69 eV at 300 K. The two states' parabolas cross 1.8 eV up, which is the classical barrier to capture without light. Any error in HSE06's gap passes into these energies. Stiff modes rule the phonons' mean energy, so the Huang–Rhys factor is a lower bound. The electron is taken from its band's edge, though by this method it first traps itself in this crystal, by 0.67 eV, which would lower the zero-phonon line by as much. In our tests in GaN, this method's emission peaks were 0.15 to 0.9 eV too low.", "O₂ is taken as no richer than at 1000 K and 1 bar, and all else is at 0 K. With the Fermi level near enough to the conduction-band bottom its energy is below zero, so it would form until it had pushed the Fermi level back.", "Another form of this crystal is 2 meV per atom lower, so this one may be unstable to a distortion that this supercell can't hold.", "With two or more holes, this defect may have a lower structure than the search found, since two O atoms can then bond, and not every pair was tried. So the values that this is likeliest to change aren't given, and the others are for the structures that were found."]}, "run_times": {"this_property": ["Our DFT code, r²SCAN single point (12 atoms, 75 k-points): 7 s on 4 vCPUs (AMD EPYC).", "Our DFT code, HSE06 single point with band energies (12 atoms, 32 k-points, bands at 2 k-points): 26 s on 16 vCPUs (AMD EPYC).", "Our DFT code, r²SCAN single point with band energies (12 atoms, 128 k-points, bands at 4 k-points): 8 s on 4 vCPUs (AMD EPYC).", "Our DFT code, r²SCAN DFPT Γ-point phonons, permittivity and Born charges with their ground state (12 atoms, 75 k-points, further k-points of its own for the field's response): 24 s on 16 vCPUs (AMD EPYC).", "pydefect, finite-size charge corrections, 18 runs: 2 to 4 s each on 4 vCPUs (AMD EPYC), summing to 50 s.", "Our DFT code, r²SCAN single point, 6 runs (60 atoms, 1 k-point): from 16 s to 35 s (spin-polarised, charged cell) on 4 vCPUs (Intel Xeon), summing to 2.4 min.", "Its runs, timed or not, include those on the perfect crystal, and any on an element, but not those behind its hull of competing phases."]}}